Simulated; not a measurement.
{"formula": "Li4Cr2(HPO4)3(PO4)", "space_group": "P1", "property": "relaxed structure and formation energy", "method": {"name": "r²SCAN+U (U = 1 eV on Cr)", "program": "dft", "known_error": "On oxides and halides with a U in our tests, it missed measured formation enthalpies by 0.03 eV per atom and volumes by 1% on average. Its competing phases and elements may have used any of our builds. Put on one zero, their energies agreed within 0.13 meV per atom in nine of ten, but about one magnetic run in fifty ended in another state."}, "notes": ["DFT took every step of the relaxation. No distortion of lower symmetry was looked for, except any that an order of spins or orbitals brings, so the crystal may be unstable against one.", "The hull is built from a list of measured and predicted phases of these elements, in the same method. Most of those were relaxed by a learned potential and then loosely by DFT, which in a few left the potential's cell as it was.", "The energies of the metals with a U, and of O₂, F₂ and Cl₂, each have a shift that is fitted to measured formation enthalpies.", "A label such as Li1 counts that element's sites, in the structure's order.", "The formation energy is relative to bcc Li, Cr's fitted energy, H₂ molecules, black P (measured enthalpies usually start from red P or else from white P, which lies higher) and O₂'s fitted energy.", "In our tests on oxides, the gap in r²SCAN with a U missed measured ones by 0.5 eV on average, and was about as often too wide as too narrow.", "r²SCAN+U can choose the wrong magnetic order, or give one to a crystal that really has none."], "caution": "Some of these results are doubtful; see the notes after them.", "values": {"formation_energy_eV_per_atom": -2.293, "energy_above_hull_meV_per_atom": 43, "band_gap_eV": 0.88, "gap_is_direct": true, "least_direct_gap_eV": 0.88, "density_g_per_cm3": 2.92, "volume_Å3_per_atom": 10.08, "magnetic_order": "ferromagnetic", "kind_of_order_is_decided_in_this_method": false, "net_moment_μB_per_formula_unit": 7.0, "dimensions_of_bonding": 3, "is_polar": true, "nearest_neighbours_Å": {"H–O": 0.98, "P–O": 1.5, "Li–O": 1.86, "Cr–O": 1.96}, "neighbours": {"Li1 and Li2": "5 O (4 at 1.86 to 2.00 and 1 at 2.40 to 2.50 Å) [more O from 2.94 Å]", "Li3": "5 O at 1.92 to 2.33 Å", "Li4": "5 O (4 at 1.95 to 2.03 and 1 at 2.44 Å)", "Cr1": "6 O at 2.01 to 2.40 Å [CrO₆ octahedron, uneven bonds, angles 82 to 100°]", "Cr2": "6 O at 1.96 to 2.03 Å [CrO₆ octahedron, angles 84 to 97°]", "H1": "1 O at 0.98 Å, facing 1 O at 1.80 Å (O–H···O 149°)", "H2 and H3": "1 O at 1.00 to 1.02 Å, facing 1 O at 1.55 to 1.64 Å (O–H···O 157 to 173°)", "P1, P2, P3 and P4": "4 O at 1.50 to 1.62 Å", "O1, O2, O3, O7, O8, O9, O10, O11, O12 and O16": "1 P at 1.51 to 1.55 Å, 1 Li at 1.92 to 2.09 Å and 1 Cr at 1.96 to 2.16 Å", "O4 and O15": "1 P at 1.50 Å, 1 Li at 1.86 Å and 1 Cr at 2.40 Å", "O5": "1 H at 1.00 Å, 1 P at 1.62 Å and 2 Li at 2.33 and 2.44 Å", "O6 and O13": "1 H at 0.98 to 1.02 Å, 1 P at 1.58 to 1.62 Å and 2 Li (1 at 2.00 to 2.03 and 1 at 2.30 to 2.50 Å)", "O14": "1 P at 1.52 Å and 2 Li at 1.92 and 2.40 Å"}, "shortest_distances_of_other_pairs_Å": {"Li–Cr": 2.93, "Li–Li": 3.2}, "lowest_mixture_of_other_formulas": [{"formula": "LiCr(PO4)(OH)", "space_group": "P-1", "share_of_atoms": 0.388, "formation_energy_eV_per_atom": -2.337, "structure_is_from": "the Materials Project"}, {"formula": "LiCrP2O7", "space_group": "P2_1", "share_of_atoms": 0.284, "formation_energy_eV_per_atom": -2.537, "structure_is_from": "the Materials Project"}, {"formula": "LiH2PO4", "space_group": "Pna2_1", "share_of_atoms": 0.19, "formation_energy_eV_per_atom": -2.031, "structure_is_from": "the Materials Project"}, {"formula": "Li3PO4", "space_group": "Pmn2_1", "share_of_atoms": 0.121, "formation_energy_eV_per_atom": -2.662, "structure_is_from": "the Materials Project"}, {"formula": "PH3", "space_group": "Pnma", "share_of_atoms": 0.017, "formation_energy_eV_per_atom": -0.032, "structure_is_from": "our own calculations"}], "energy_above_that_mixture_meV_per_atom": 43, "lower_form_from_a_second_start": {"space_group": "P1", "cell": {"a": 4.842, "b": 7.444, "c": 8.406, "alpha": 93.25, "beta": 88.92, "gamma": 75.77}, "sites": [["Li", "1a", 0, 0, 0], ["Li", "1a", 0.2179, 0.7013, 0.294], ["Li", "1a", 0.5101, 0.6501, 0.8436], ["Li", "1a", 0.7298, 0.1396, 0.4875], ["Cr", "1a", 0.1199, 0.8322, 0.6431], ["Cr", "1a", 0.6061, 0.3436, 0.1513], ["H", "1a", 0.0428, 0.3299, 0.6006], ["H", "1a", 0.2526, 0.402, 0.786], ["H", "1a", 0.587, 0.86, 0.1366], ["P", "1a", 0.2364, 0.0784, 0.2766], ["P", "1a", 0.4869, 0.0978, 0.8056], ["P", "1a", 0.7414, 0.5657, 0.4876], ["P", "1a", 1.0008, 0.591, 1.0172], ["O", "1a", 0.1499, 0.5858, 0.8527], ["O", "1a", 0.1267, 0.013, 0.4267], ["O", "1a", 0.2166, 0.4964, 0.1362], ["O", "1a", 0.2964, -0.0378, 0.8282], ["O", "1a", 0.3083, 0.272, 0.7228], ["O", "1a", 0.3739, 0.8937, 0.1715], ["O", "1a", 0.4648, 0.1871, 0.3076], ["O", "1a", 0.5164, 0.6607, 0.6145], ["O", "1a", 0.6095, 0.5374, 0.3275], ["O", "1a", 0.5913, 0.1593, 0.9651], ["O", "1a", 0.7328, 0.012, 0.6873], ["O", "1a", 0.7536, 0.4943, 0.9963], ["O", "1a", 0.8663, 0.3614, 0.54], ["O", "1a", 0.8789, 0.7935, 0.0765], ["O", "1a", 0.9764, 0.6676, 0.475], ["O", "1a", 0.9966, 0.1833, 0.1753]]}}, "structure": {"cell": {"a": 4.902, "b": 7.535, "c": 8.223, "alpha": 88.15, "beta": 87.83, "gamma": 74.47}, "sites": [["Li", "1a", 0, 0, 0], ["Li", "1a", 0.2248, 0.6721, 0.2588], ["Li", "1a", 0.5643, 0.5191, 0.7719], ["Li", "1a", 0.7198, 0.1577, 0.4908], ["Cr", "1a", 0.1178, 0.8314, 0.6336], ["Cr", "1a", 0.6192, 0.3361, 0.1326], ["H", "1a", 0.057, 0.3302, 0.5719], ["H", "1a", 0.2361, 0.3976, 0.7563], ["H", "1a", 0.5782, 0.855, 0.1431], ["P", "1a", 0.2441, 0.0751, 0.2838], ["P", "1a", 0.4953, 0.1014, 0.8037], ["P", "1a", 0.7372, 0.5675, 0.4592], ["P", "1a", 0.9984, 0.5968, 0.9851], ["O", "1a", 0.1264, 0.6123, 0.8115], ["O", "1a", 0.1252, 0.0298, 0.448], ["O", "1a", 0.2346, 0.4884, 0.0959], ["O", "1a", 0.2759, -0.0016, 0.838], ["O", "1a", 0.3594, 0.2885, 0.699], ["O", "1a", 0.3828, 0.8847, 0.1994], ["O", "1a", 0.4702, 0.18, 0.3008], ["O", "1a", 0.5059, 0.6711, 0.576], ["O", "1a", 0.6136, 0.5143, 0.306], ["O", "1a", 0.6137, 0.162, 0.9563], ["O", "1a", 0.7304, 0.0035, 0.6864], ["O", "1a", 0.7716, 0.4893, 0.9687], ["O", "1a", 0.852, 0.3756, 0.5608], ["O", "1a", 0.8745, 0.7855, 0.0581], ["O", "1a", 0.9727, 0.6575, 0.4302], ["O", "1a", 1.0067, 0.1755, 0.172]], "relaxed_in": "r²SCAN+U (U = 1 eV on Cr)", "before_relaxation": {"source": "a calculated one from the Materials Project", "space_group": "P1", "cell": {"a": 4.95, "b": 7.693, "c": 8.368, "alpha": 89.31, "beta": 88.15, "gamma": 76.14}, "sites": [["Li", "1a", 0, 0, 0], ["Li", "1a", 0.1877, 0.6914, 0.2399], ["Li", "1a", 0.4892, 0.5284, 0.7703], ["Li", "1a", 0.718, 0.1691, 0.4779], ["Cr", "1a", 0.101, 0.8463, 0.6233], ["Cr", "1a", 0.6033, 0.3504, 0.1203], ["H", "1a", 0.0548, 0.3773, 0.5215], ["H", "1a", 0.1498, 0.3271, 0.7379], ["H", "1a", 0.5587, 0.8688, 0.137], ["P", "1a", 0.2275, 0.0908, 0.2771], ["P", "1a", 0.4935, 0.1037, 0.7986], ["P", "1a", 0.7071, 0.5915, 0.4466], ["P", "1a", 0.978, 0.6112, 0.9699], ["O", "1a", 0.0858, 0.6494, 0.8015], ["O", "1a", 0.1193, 0.0418, 0.4402], ["O", "1a", 0.2238, 0.5014, 0.069], ["O", "1a", 0.2733, 0.0011, 0.8289], ["O", "1a", 0.3491, 0.2937, 0.7089], ["O", "1a", 0.3573, 0.9071, 0.1848], ["O", "1a", 0.4519, 0.1988, 0.2946], ["O", "1a", 0.4826, 0.6738, 0.5714], ["O", "1a", 0.5792, 0.5384, 0.2937], ["O", "1a", 0.6187, 0.1579, 0.9521], ["O", "1a", 0.7203, 0.0222, 0.6745], ["O", "1a", 0.7589, 0.4955, 0.9501], ["O", "1a", 0.852, 0.4001, 0.534], ["O", "1a", 0.8559, 0.7864, 0.0625], ["O", "1a", 0.9291, 0.6931, 0.4174], ["O", "1a", 0.9867, 0.1897, 0.1728]]}}, "notes_on_the_results": {"notes": ["The lowest orders that were compared lie within 1 meV per magnetic atom of each other, so in this method the crystal would order only below about 10 K, if at all, unless other pairs of spins couple more strongly.", "Through its 5 O, each Li shares edges with 1 Li, 1 Cr and 1 P, and corners with 1 Cr and 3 P. Through its 6 O, each Cr shares edges with 2 Li, and corners with 2 Li and 6 P. Through its 4 O, each P shares an edge with 1 Li, and corners with 3 Li and 3 Cr.", "Started from a learned potential's guess instead, DFT relaxes the crystal into another form, with space group P1 and 10.11 Å³ per atom, which is 6 meV per atom lower, and which the energy above the hull doesn't count. That form is ferromagnetic, with moments of up to 3.14 μB within atomic spheres.", "Neighbours in that form: Li1 has 5 O (4 at 1.91 to 2.08 and 1 at 2.35 Å). Li2 has 6 O (4 at 1.96 to 2.09 and 2 at 2.45 to 2.49 Å). Li3 has 4 O (3 at 1.92 to 1.98 and 1 at 2.31 Å) [LiO₄, with angles of 81 to 136°]. Li4 has 5 O (4 at 1.96 to 1.99 and 1 at 2.77 Å) [1 more O at 2.97 Å]. Cr1 has 6 O at 2.03 to 2.59 Å [CrO₆ octahedron, uneven bonds, angles 74 to 105°]. Cr2 has 6 O at 1.96 to 2.04 Å [CrO₆ octahedron, angles 81 to 98°]. H1 has 1 O at 0.99 Å, and faces 1 O at 1.65 Å (O–H···O 172°). H2 has 2 O at 1.05 and 1.41 Å (172° apart). H3 has 1 O at 1.03 Å, and faces 1 O at 1.45 Å (O–H···O 173°). P1, P2, P3 and P4 have 4 O at 1.51 to 1.58 Å. O1 has 1 H at 1.41 Å, 1 P at 1.54 Å, 1 Li at 1.92 Å and 1 Cr at 2.59 Å. O2 and O4 have 1 P at 1.51 to 1.54 Å, 2 Li (1 at 1.97 to 1.98 and 1 at 2.31 to 2.45 Å) and 1 Cr at 2.09 to 2.33 Å. O3, O7, O8, O9, O10, O11, O12, O15 and O16 have 1 P at 1.52 to 1.55 Å, 1 Cr at 1.96 to 2.06 Å and 1 Li at 1.93 to 2.08 Å. O5 has 1 H at 1.05 Å, 1 P at 1.58 Å and 1 Li at 2.77 Å. O6 has 1 H at 1.03 Å, 1 P at 1.58 Å and 2 Li at 2.09 and 2.35 Å. O13 has 1 H at 0.99 Å, 1 P at 1.58 Å and 1 Li at 1.96 Å. O14 has 1 H at 1.45 Å on another atom, 1 P at 1.53 Å and 2 Li at 1.91 and 2.49 Å. The shortest Li–P distance is 2.71 Å, Li–Cr 2.71 Å and Li–Li 3.31 Å.", "The other values and the later notes are of the crystal, and not of that form.", "No other structure of this formula was found to lie lower.", "The magnetic order is undecided, since the lowest states are too close to rank with confidence.", "Occupations of the d shells' natural orbitals, out of 1 for each spin, with U = 1 eV on Cr: Cr1, majority 0.99 × 2, 0.98, 0.97, 0.18 and minority 0.14, 0.08, 0.05, 0.04, 0.03; Cr2, majority 0.98 × 2, 0.97, 0.28, 0.27 and minority 0.22, 0.21, 0.09, 0.08, 0.07.", "The electrons with a U may settle in several states, and this is the lowest that a search found in this cell.", "The band gap is direct, at the zone-boundary point k = (0.5, 0, 0). Both edges of the gap belong to the majority spin. The conduction bands are as low at the zone-boundary point k = (0, 0.5, 0.5), to within 0.01 eV. Here k is in the reciprocal axes of the conventional cell."]}, "run_times": {"relaxation_and_ground_state": ["The learned potential PET-OMat, first guess at the structure, which DFT may not use (29 atoms): 34 s on 4 vCPUs (Intel Xeon).", "r²SCAN+U single point, 16 runs (spin-polarised): from 14 s (29 atoms, 24 k-points, light settings) to 1.7 min (29 atoms, 160 k-points) on 4 vCPUs, summing to 11 min.", "r²SCAN+U single point, 35 runs (spin-polarised): from 10 s (29 atoms, 24 k-points, light settings) to 2.3 min (58 atoms, 80 k-points) on 16 vCPUs, summing to 20 min.", "r²SCAN+U single point, 5 runs (spin-polarised): from 4 s (58 atoms, 24 k-points, light settings) to 5 s (29 atoms, 144 k-points) on one H100 GPU, summing to 22 s.", "r²SCAN+U search for the lowest filling of the orbitals, 4 runs (29 atoms, 12 k-points, spin-polarised, light settings): 26 s to 1.9 min each on 4 vCPUs, summing to 3.7 min.", "r²SCAN+U relaxation (29 atoms, 72 k-points, spin-polarised, 9 steps): 7 s on one H100 GPU.", "r²SCAN+U relaxation (29 atoms, 36 k-points, spin-polarised, 13 steps): 4.8 min on 4 vCPUs (Intel Xeon Platinum 8375C).", "r²SCAN+U relaxation (29 atoms, 72 k-points, spin-polarised, 5 steps): 35 s on 16 vCPUs (AMD EPYC).", "r²SCAN+U single point with band energies, 2 runs (29 atoms, 160 k-points, spin-polarised): 5 s (bands at 53 k-points) and 7 s (bands at 250 k-points) on one H100 GPU.", "Together these used 6.9 vCPU-hours and 42 s of an H100."]}}